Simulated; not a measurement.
{"formula": "C16H38Cl2CuN6O8", "space_group": "P-1", "property": "magnetic ground state among collinear orders", "method": {"name": "r²SCAN+rVV10", "program": "dft", "known_error": "On insulators without a U in our tests, it told rightly whether a magnet has a net moment or is an antiferromagnet in 124 of 135, missed measured ordered moments by 0.4 μB on average, and gave an order to 9 of 22 that really have none. Its competing phases and elements may have used any of our builds. Put on one zero, their energies agreed within 0.13 meV per atom in nine of ten, but about one magnetic run in fifty ended in another state."}, "notes": ["The moments are spins alone, and a site's is that within a sphere whose radius is about 0.4 of its atom's shortest bond.", "A label such as N1 counts that element's sites, in the structure's order.", "Without a U, the gap in r²SCAN+rVV10 of a compound with moments on an open d shell can be several times too narrow."], "caution": "Some of these results are doubtful; see the notes after them.", "values": {"magnetic_order": "ferromagnetic", "kind_of_order_is_decided_in_this_method": false, "net_moment_μB_per_formula_unit": 1.0, "magnetisation_T": 0.02, "site_moments_μB": {"N1": 0.04, "N3": 0.04, "Cu": 0.59}}, "structure": {"cell": {"a": 8.092, "b": 8.302, "c": 9.913, "alpha": 93.84, "beta": 95.6, "gamma": 117.04}, "sites": [["N", "2i", 0.0744, 0.1473, 0.8428], ["N", "2i", 0.226, 0.0278, 0.3045], ["N", "2i", 0.2718, 0.1297, 0.0784], ["H", "2i", 0.0112, 0.9392, 0.6849], ["H", "2i", 0.0235, 0.1426, 0.6285], ["H", "2i", 0.0426, 0.2515, 0.8632], ["H", "2i", 0.0896, 0.667, 0.3695], ["H", "2i", 0.1163, 0.3982, 0.4395], ["H", "2i", 0.2651, 0.8233, 0.1881], ["H", "2i", 0.259, 0.2769, 0.2524], ["H", "2i", 0.2628, 0.8317, 0.4961], ["H", "2i", 0.2653, 0.5418, 0.5857], ["H", "2i", 0.3168, 0.1252, 0.8142], ["H", "2i", 0.3361, 0.344, 0.7944], ["H", "2i", 0.3274, 0.0449, 0.0531], ["H", "2i", 0.3166, 0.3902, 0.0439], ["H", "2i", 0.3368, 0.5914, 0.2889], ["H", "2i", 0.3394, 0.4109, 0.4835], ["H", "2i", 0.4545, 0.9786, 0.3095], ["H", "2i", 0.4638, 0.2457, 0.261], ["H", "2i", 0.4933, 0.7352, 0.4325], ["H", "2i", 0.5101, 0.348, 0.0219], ["Cu", "1a", 0, 0, 0], ["C", "2i", 0.0263, 0.9515, 0.2951], ["C", "2i", 0.2399, 0.7601, 0.394], ["C", "2i", 0.2626, 0.4903, 0.4808], ["C", "2i", 0.2806, 0.2293, 0.8542], ["C", "2i", 0.3015, 0.8973, 0.2921], ["C", "2i", 0.3116, 0.1797, 0.2298], ["C", "2i", 0.3443, 0.6465, 0.3945], ["C", "2i", 0.3578, 0.2896, 0.0046], ["O", "2i", 0.0085, 0.708, 0.8984], ["O", "2i", 0.1617, 0.5327, 0.8421], ["O", "2i", 0.1883, 0.7736, 0.716], ["O", "2i", 0.3397, 0.8387, 0.9436], ["Cl", "2i", 0.174, 0.7124, 0.8493]], "relaxed_in": "r²SCAN+rVV10", "starting_structure": "a measured one from the Crystallography Open Database"}, "ground_state": {"method": "r²SCAN+rVV10", "program": "dft", "energy_above_hull_meV_per_atom": 391}, "notes_on_the_results": {"notes": ["The magnetic order is undecided, since the lowest states are too close to rank with confidence. One of them has opposed spins and no net moment, and the values are for another. The spins lie 8.1 Å or more apart and hardly couple, so they would be paramagnetic at all but the lowest temperatures.", "This is the lowest state found from nine collinear starts. With the full k-points, and relaxed only where that promised a gain, the best other state, in which the share of Cu–Cu pairs that are opposed is all at 8.09 Å, none at 8.30 Å and all at 9.91 Å, lies within 0.1 meV per Cu of it."]}}